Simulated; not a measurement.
{"formula": "MgAu2Sn", "space_group": "Cmcm", "property": "electric field gradients and quadrupole couplings", "method": {"name": "r²SCAN", "program": "dft", "known_error": "These runs use's own PAW data, which differ from the ground state's."}, "notes": ["The gradients are for atoms at rest. Vzz is the tensor's principal value of largest size. A coupling is the size of eQVzz/h, for the isotope's tabulated quadrupole moment Q (Stone, IAEA, INDC(NDS)-0833, 2021). A site's number counts its element's sites in the structure's order.", "Spin–orbit coupling is left out, which can move the gradients at and beside Au and Sn. In our tests it moved some heavy elements' by next to nothing, and Bi's in Bi₂Se₃ by over half."], "caution": "Some of these results are doubtful; see the notes after them.", "structure": {"cell": {"a": 3.749, "b": 19.104, "c": 4.411}, "sites": [["Mg", "4c", 0, 0.0574, 0.25], ["Au", "4c", 0, 0.4462, 0.25], ["Au", "4c", 0, 0.6672, 0.25], ["Sn", "4c", 0, 0.8165, 0.25]], "relaxed_in": "r²SCAN", "starting_structure": "a calculated one from the Alexandria database"}, "values": {"sites": {"Mg": {"Vzz_1e21_V_per_m2": 0.29, "asymmetry": 0.82, "isotope": "25Mg", "quadrupole_coupling_size_MHz": 1.39, "highest_NQR_line_MHz": 0.379}, "Au1": {"Vzz_1e21_V_per_m2": 7.83, "asymmetry": 0.56, "Vzz_axis": "along a", "isotope": "197Au", "quadrupole_coupling_size_MHz": 104, "highest_NQR_line_MHz": 54.4}, "Au2": {"Vzz_1e21_V_per_m2": 7.35, "asymmetry": 0.68, "Vzz_axis": "along a", "isotope": "197Au", "quadrupole_coupling_size_MHz": 97.2, "highest_NQR_line_MHz": 52.2}, "Sn": {"Vzz_1e21_V_per_m2": 7.76, "asymmetry": 0.7}}}, "ground_state": {"method": "r²SCAN", "program": "dft", "energy_above_hull_meV_per_atom": 66, "magnetic_order": "none"}, "notes_on_the_results": {"notes": ["At Au2, a coarser mesh of k-points changes the gradient by 6%.", "By Löwdin's projections in the DFT code, Au1's d orbitals hold 9.78 electrons, and dxy + dx²−y² − (dxz + dyz)/2 − dz² is 0.00, with z along the axis of Vzz; Au2's d orbitals hold 9.69 electrons, and dxy + dx²−y² − (dxz + dyz)/2 − dz² is −0.01, with z along the axis of Vzz. These counts move charge from anions to cations, so they compare only between sites with like neighbours, and to about 0.03 electron. A positive imbalance makes Vzz more positive, but uneven p orbitals, which aren't counted, often outweigh it.", "The gradient at Au1 and Au2 is less sure than the known error says. Those of linear gold(I) were 11 to 38% too small, and those of square-planar gold(III) up to 1.9 mm/s off, most of all where the measured one is near zero.", "At Mg and Sn, a coarser mesh of k-points may change the gradient by up to a quarter, or by 0.04 × 10²¹ V/m² where it is small.", "Where the asymmetry is near 1, Vzz's sign and axis say little.", "The remaining notes are on the crystal's structure and ground state.", "Learned potentials relaxed some other structures of this formula and put them higher, and DFT didn't calculate them, so one may still be lower."]}, "run_times": {"this_property": ["r²SCAN single point with electric field gradients (8 atoms, 2,340 k-points): 2.4 min on 4 vCPUs (Intel Xeon).", "r²SCAN single point with electric field gradients on a coarser k-mesh as a check (8 atoms, 1,296 k-points): 36 s on 4 vCPUs (Intel Xeon).", "r²SCAN single point (8 atoms, 560 k-points): 29 s on 4 vCPUs (AMD EPYC).", "Together these used 14 vCPU-minutes."]}}